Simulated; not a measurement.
{"formula": "NaCu3ZrTe4", "space_group": "P-43m", "property": "refractive index and optical absorption", "method": {"name": "r²SCAN+rVV10 by independent particles, moved to HSE06's gap, without excitons, local fields, phonons or spin–orbit coupling", "program": "dft", "known_error": "In our tests on 54 crystals with direct gaps over 1.2 eV, it missed the refractive index measured below the gap by 3% on average, while Abbe numbers were about a quarter too high, and absorption near the edge was often only half the measured."}, "notes": ["If p, d or f levels of Te form a band edge, spin–orbit coupling mixes them, which can brighten a weak or forbidden transition, though not one that parity forbids.", "The onsets share the error of HSE06's gap. In our tests on nine compounds of Cu with an early transition metal, HSE06 was usually too wide, by 0.3 eV on average, and in two such oxides of Ag it was within 0.25.", "Coordinates of k are in the reciprocal axes of the conventional cell.", "The remaining notes are on the crystal's structure and ground state.", "r²SCAN+rVV10 puts Cu's and Ag's filled d levels too high, so such a compound's gap is typically 0.6 to 1.1 eV too narrow, and can close."], "caution": "Some of these results are doubtful; see the notes after them.", "values": {"refractive_index_at_long_wavelengths": 2.65, "electronic_permittivity": 7.04, "refractive_index_at_589_nm": 2.95, "abbe_number": null, "onset_of_direct_absorption_at_1_per_μm_eV": 2.8, "onset_above_band_gap_eV": 0.46, "onset_of_direct_absorption_at_10_per_μm_eV": 3.04, "direct_absorption_at_589_nm_per_μm": 0, "efficiency_of_an_ideal_solar_cell_0.5_μm_thick_by_direct_absorption_percent": 5.7}, "structure": {"cell": {"a": 6.32}, "sites": [["Na", "1a", 0, 0, 0], ["Cu", "3c", 0, 0.5, 0.5], ["Zr", "1b", 0.5, 0.5, 0.5], ["Te", "4e", 0.256, 0.256, 0.256]], "relaxed_in": "r²SCAN+rVV10", "starting_structure": "a calculated one from the Open Quantum Materials Database"}, "ground_state": {"method": "r²SCAN+rVV10", "program": "dft", "energy_above_hull_meV_per_atom": 125, "magnetic_order": "none"}, "notes_on_the_results": {"notes": ["Every transition is moved up by 0.69 eV, which makes the least direct gap 2.80 eV, as in HSE06. The band gap in HSE06 is 2.35 eV, and without phonons nothing is absorbed between the two.", "The transition across r²SCAN+rVV10's least direct gap, at a point near k = (0.18, 0.06, 0), is weak: its Kane energy 2|p|²/m is 0.22 eV, as a mean over polarisations. The first transition at that point whose mean Kane energy is 1 eV or more lies 0.99 eV higher.", "Up to 10 eV, the mean ε₂, smoothed by 0.1 eV, has peaks of 12 at 3.5 eV, 9.5 at 5.7 eV and 7.7 at 7.2 eV.", "The index rises by 0.3379 from 656 to 486 nm, for an Abbe number of 5.8, which doesn't count, since with phonons the crystal would absorb some of that light across its indirect gap.", "Sunlight (AM1.5G) offers 8.2 mA/cm² above the band gap of 2.35 eV, of which a film 500 nm thick on a mirror, with no reflection at its front, absorbs 3.1 by direct transitions. With only the radiative loss of a perfect absorber with that gap, a film's efficiency would be 5.7%. With so indirect a gap a real film also absorbs with a phonon's help, as silicon does, and could be far more efficient.", "Spin–orbit coupling, which is left out, narrows the band gap by 0.11 eV, but hardly changes the least direct one."]}, "run_times": {"this_property": ["HSE06 single point with band energies (9 atoms, 54 k-points, bands at 5 k-points): 32 s on 16 vCPUs (Intel Xeon).", "r²SCAN+rVV10 single point with independent-particle optics (9 atoms, 5×5×5 k-mesh, 122 bands, k·p interpolation between the k-points): 20 s on 4 vCPUs (AMD EPYC).", "r²SCAN+rVV10 single point with independent-particle optics (9 atoms, 5×5×5 k-mesh, 1 k-point for the optics, 22 empty bands): 13 s on 4 vCPUs (AMD EPYC).", "Together these used 11 vCPU-minutes."]}}